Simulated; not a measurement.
{"formula": "BaAg2Ta2O7", "space_group": "I4/mmm", "property": "effective masses", "method": {"name": "r²SCAN without spin–orbit coupling or phonons, as the bare bands' conductivity masses, averaged over each edge's carriers at 300 K", "program": "The DFT code and BoltzTraP2 26.3.1"}, "notes": ["A carrier's mass is the harmonic mean over directions.", "The distance to the next band is the least at one k-point, among the states within 0.1 eV of the edge.", "Spin–orbit coupling on its heavy atoms can change the masses markedly.", "Coordinates of k are in the reciprocal axes of the conventional cell.", "The remaining notes are on the crystal's structure and ground state.", "r²SCAN puts Cu's and Ag's filled d levels too high, so such a compound's gap is typically 0.8 to 1.5 eV too narrow, and can close."], "caution": "Some of these results are doubtful; see the notes after them.", "values": {"electron_mass_mₑ": 0.61, "electron_masses_by_direction_mₑ": {"in the ab plane": 0.79, "along c": 0.43}, "electron_density_of_states_mass_mₑ": 0.61, "effective_density_of_conduction_states_at_300_K_per_cm3": 1.2e+19, "conduction_bottom_at": "Γ", "distance_to_the_next_conduction_band_eV": 0.83, "hole_mass_mₑ": 2.2, "hole_masses_by_direction_mₑ": {"in the ab plane": 2.4, "along c": 1.9}, "hole_density_of_states_mass_mₑ": 5.0, "effective_density_of_valence_states_at_300_K_per_cm3": 2.8e+20, "valence_top_at": "near k = (0.32, 0, 1)", "distance_to_the_next_valence_band_eV": 0.17}, "structure": {"cell": {"a": 3.998, "c": 21.282}, "sites": [["Ag", "4d", 0, 0.5, 0.25], ["Ba", "2a", 0, 0, 0], ["Ta", "4e", 0, 0, 0.3997], ["O", "2b", 0, 0, 0.5], ["O", "4e", 0, 0, 0.3109], ["O", "8g", 0, 0.5, 0.0928]], "relaxed_in": "r²SCAN", "starting_structure": "a calculated one from the Alexandria database"}, "ground_state": {"method": "r²SCAN", "program": "dft", "energy_above_hull_meV_per_atom": 71, "magnetic_order": "none"}, "notes_on_the_results": {"notes": ["The gap of these bands, 1.57 eV, is well under HSE06's with spin–orbit coupling, 2.72, so their edges may be other states than the real ones, or have other shapes."], "on_the_method": {"known_error": "These bands' gap is far from HSE06's, which our tests don't cover, and a light band's mass can then be off by a factor of two or more."}}, "run_times": {"this_property": ["r²SCAN single point with band energies, 3 runs (12 atoms, 64 k-points): from 7 s (bands at 1 k-point) to 13 s (bands at 40 k-points) on 4 vCPUs (AMD EPYC), summing to 28 s.", "r²SCAN single point with band energies, 4 runs (12 atoms, 64 k-points): from 13 s (bands at 192 k-points) to 15 s (bands at 320 k-points) on 16 vCPUs (AMD EPYC), summing to 56 s.", "BoltzTraP2, band interpolation and Boltzmann transport (12 atoms, 6 bands, 446 irreducible k-points): 19 s on 4 vCPUs (AMD EPYC).", "Together these used 18 vCPU-minutes."]}}